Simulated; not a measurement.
{"formula": "Rb5ErHfMo6O24", "space_group": "R-3c", "property": "orbital make-up of the electronic states", "method": {"name": "r²SCAN, with Löwdin's projections of the states", "program": "our DFT code", "known_error": "In our tests on 61 crystals, our DFT code and VASP agreed within 0.05 eV on a centre and 1 point on a share nine times in ten, but another choice of orbitals often changes a share by 10 to 60% of itself, and typically moves a centre by 0.1 eV, or by 0.3 for an early metal's d and 0.7 for a metal's p."}, "notes": ["Our DFT code projects the states on free atoms' orbitals, made orthogonal by Löwdin's method, and our own script averages over energy, so counts and shares are approximate.", "A shell's centre is the mean energy of the middle 80% of its filled states, over all its element's atoms, and its marks are the means around their 10% and 90% points. Its count includes its share of the bonds, so a formally empty shell has one too.", "What a shell has below the lowest energy that is counted, as in the 2s bands of N, O and F, is left out, so its count can be short.", "Energies are from the valence-band top, and states are counted down to −12 eV, or −17 for Rb 4p. A shell may have gaps between its marks, so its centre is a mean and needn't be a level. Weight in a distant band can pull a mark far out, and the centre too.", "The shares of the highest filled and the lowest empty state are means over any states that are degenerate with them. Those within 0.3 eV can differ, since a flatter band nearby can outweigh that state.", "The rest of the states lies in shells that aren't named, such as most elements' outer s, or in no orbital, as between the atoms. Most metals' empty p shells aren't projected on, so their neighbours' counts and shares take in part of that weight.", "The d shell of Er is wide enough to take in part of the neighbours' states, so its weight in the filled states can be too high.", "These states are calculated without spin–orbit coupling, which would split Hf 5d and Rb 4p.", "The remaining notes are on the crystal's structure and ground state.", "Er is calculated as trivalent, with its 4f electrons held in the core, so their moment and levels are left out. Its PAW file is pslibrary's, regenerated with an added f projector that was set by agreement with VASP.", "The gap in r²SCAN is usually too narrow, but the 4f levels that are left out, above all Pr's and Tb's, can really lie inside a wide gap, and make the real one narrower still."], "structure": {"cell": {"a": 10.775, "c": 38.744}, "sites": [["Rb", "12c", 0, 0, 0.1467], ["Rb", "18e", 0.3894, 0, 0.25], ["Er", "6b", 0, 0, 0], ["Hf", "6a", 0, 0, 0.25], ["Mo", "36f", 0.0202, 0.3926, 0.367], ["O", "36f", 0.0017, 0.2727, 0.8427], ["O", "36f", 0.0231, 0.2509, 0.3877], ["O", "36f", 0.0366, 0.1779, 0.4647], ["O", "36f", 0.0793, 0.1806, 0.719]], "relaxed_in": "r²SCAN", "starting_structure": "a calculated one from the Materials Project"}, "values": {"filled_shells": {"Rb 4p": {"electrons_per_atom": 6.0, "centre_eV": -8.04, "lower_mark_eV": -8.1, "upper_mark_eV": -7.9}, "Er 5d": {"electrons_per_atom": 1.1, "centre_eV": -2.57, "lower_mark_eV": -3.9, "upper_mark_eV": -0.9}, "Hf 5d": {"electrons_per_atom": 1.7, "centre_eV": -3.14, "lower_mark_eV": -4.5, "upper_mark_eV": -1.5}, "Mo 4d": {"electrons_per_atom": 3.4, "centre_eV": -3.37, "lower_mark_eV": -4.1, "upper_mark_eV": -2.6}, "O 2p": {"electrons_per_atom": 4.8, "centre_eV": -1.72, "lower_mark_eV": -3.8, "upper_mark_eV": -0.3}}, "shares_within_0.3_eV_of_the_valence_band_top_percent": {"O 2p": 97, "the rest": 2}, "shares_within_0.3_eV_of_the_conduction_band_bottom_percent": {"Mo 4d": 51, "O 2p": 29, "Hf 5d": 12, "Er 5d": 3, "the rest": 5}, "shares_of_the_highest_filled_state_percent": {"O 2p": 97, "the rest": 2}, "shares_of_the_lowest_empty_state_percent": {"Mo 4d": 51, "O 2p": 26, "Hf 5d": 13, "Er 5d": 5, "the rest": 6}}, "ground_state": {"method": "r²SCAN", "program": "our DFT code", "energy_above_hull_meV_per_atom": 0, "magnetic_order_without_4f_moments": "none"}, "notes_on_the_results": {"notes": ["The highest energy at which Rb 4p holds most of the states is −7.89 eV, and the next band begins 3.20 eV above that."]}, "run_times": {"this_property": ["Our DFT code, r²SCAN single point with density of states (74 atoms, 3×3×3 k-mesh, 6×6×6 k-mesh for the density of states): 3.0 min on 16 vCPUs (AMD EPYC)."]}}